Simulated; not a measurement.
{"formula": "NpPS4", "space_group": "I4_1/acd", "property": "magnetic ground state among collinear orders", "method": {"name": "r²SCAN", "program": "dft", "known_error": "On compounds of Ce, Yb and the actinides in our tests, it told rightly whether a magnet has a net moment or is an antiferromagnet in 29 of 41, and gave moments to 30 of 43 that have no magnetic order."}, "notes": ["The moments are spins alone, and a site's is that within a sphere whose radius is about 0.4 of its atom's shortest bond.", "A label such as Np1 counts that element's sites, in the structure's order.", "The values with spin–orbit coupling rest on a further run, with no atom moved and the spins started along c. All the others leave it out. A small change in an actinide's spin doesn't show that the coupling matters little.", "A partly filled 5f shell has several states in r²SCAN, and a calculation can end in one that is up to 0.1 eV per atom above the lowest, with another gap and another ranking of the magnetic orders.", "The moments on neptunium are the spins alone, without the orbital moment, which opposes the spin and is usually as large or larger. The real moments on neptunium, and their order, may be quite different, or they may vanish.", "The fillings of the 5f orbitals in these states weren't compared, so some of the difference between them may not be a coupling of the spins.", "r²SCAN puts the filled 5f levels of neptunium too high and the empty ones too low, so the real gap may be much wider than r²SCAN's.", "With spin–orbit coupling a gap in r²SCAN is usually too narrow, so it needn't be nearer the real one than the gap without."], "caution": "Some of these results are doubtful; see the notes after them.", "values": {"magnetic_order": "antiferromagnetic", "kind_of_order_is_decided_in_this_method": true, "net_moment_μB_per_formula_unit": 0.0, "site_moments_μB": {"Np1": [3.74, -3.74], "Np2": [3.76, -3.76]}, "with_spin_orbit": {"sizes_of_spin_moments_μB": {"Np": 3.61}}, "without_it_on_the_same_k_points": {"sizes_of_spin_moments_μB": {"Np": 3.75}}, "list_of_orders": [{"order": "spins opposed in none of the Np1–Np2 pairs at 4.82 Å, half at 5.48 Å, half of the other Np1–Np1 pairs at 7.30 Å and half of the other Np2–Np2 pairs at 7.30 Å", "energy_meV_per_magnetic_atom": -142}, {"order": "spins opposed in half of the Np1–Np2 pairs at 4.82 Å, 1/4 at 5.48 Å, half of the other Np1–Np1 pairs at 7.30 Å and half of the other Np2–Np2 pairs at 7.30 Å", "energy_meV_per_magnetic_atom": -141}, {"order": "spins opposed in half of the Np1–Np2 pairs at 4.82 Å, half at 5.48 Å, none of the other Np1–Np1 pairs at 7.30 Å and half of the other Np2–Np2 pairs at 7.30 Å", "energy_meV_per_magnetic_atom": -140}, {"order": "the ground state's order (spins opposed in half of the Np1–Np2 pairs at 4.82 Å, half at 5.48 Å, all of the other Np1–Np1 pairs at 7.30 Å and none of the other Np2–Np2 pairs at 7.30 Å)", "energy_meV_per_magnetic_atom": -140}, {"order": "spins opposed in all of the Np1–Np2 pairs at 4.82 Å, half at 5.48 Å, half of the other Np1–Np1 pairs at 7.30 Å and half of the other Np2–Np2 pairs at 7.30 Å", "energy_meV_per_magnetic_atom": -139}, {"order": "parallel spins", "energy_meV_per_magnetic_atom": 0}]}, "structure": {"origin_choice": 2, "cell": {"a": 10.973, "c": 19.308}, "sites": [["Np", "8a", 0, 0.25, 0.375], ["Np", "8b", 0, 0.25, 0.125], ["P", "16e", 0.0369, 0, 0.25], ["S", "32g", 0.0666, 0.0026, 0.8376], ["S", "32g", 0.0922, 0.6146, 0.9976]], "relaxed_in": "r²SCAN", "starting_structure": "a measured one from the Crystallography Open Database"}, "ground_state": {"method": "r²SCAN", "program": "dft", "energy_above_hull_meV_per_atom": 0}, "notes_on_the_results": {"notes": ["By their coarse meshes of k-points, the list's energies can be several meV off.", "Spins are opposed in half of the Np1–Np2 pairs at 4.83 Å and in half at 5.49 Å.", "No state is clearly lower than this one, of those found from 39 collinear starts. The list's distances and energies, per Np, are from rougher runs with fewer k-points, on the structure relaxed from parallel spins. With the two compared states relaxed and with the full k-points, this state lies 144 meV per Np below parallel spins. The list leaves out further states, from −140 up.", "In its magnetic order, a distortion shifts atoms by up to 0.04 Å, which is averaged out in the structure that is given. Before that averaging, Np1 has 8 S at 2.89 to 3.07 Å.", "The ground state's band edges weren't searched for again with spin–orbit coupling, so its gap with that may be too wide."]}}